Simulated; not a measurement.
{"step": "C2H2* → CHC* + H*", "face": "Ru(10-11)", "about": "Part of a network of reactions for the thermal atomic layer deposition of Ru on itself. The slab was cut from the crystal at rev-vdW-DF2's lattice (a = 2.711, c = 4.276 Å), and is 6.5 Å thick, with its lowest 50% of atoms held. In rev-vdW-DF2 its surface energy is 10% above that of the lowest face that was tried, (0001). In rev-vdW-DF2's tests of this slab with Cl, CO and an adatom, a finer k-mesh than the energies' moved an energy of adsorption by up to 0.02 eV (1.0%), a wider cell (where the site was the same) by 0.008 eV (0.4%), and more held layers by 0.09 eV (4.8%), where the percentages are of those energies' mean size.", "method": "Plane-wave PAW DFT in our DFT code. rev-vdW-DF2 made the structures and vibrations, from starts that learned potentials proposed, and r²SCAN+rVV10, optB88-vdW and RPBE are single points on those structures. optB88-vdW is close kin to rev-vdW-DF2, so their agreement shows little, and RPBE has no dispersion, so it binds large fragments too weakly. A star marks what is adsorbed. Each fragment is alone in its cell on a clean face, where a film that grows is crowded and rough. Energies are electronic, with no zero-point energy unless they say so. The slab is Ru56, with its lowest 28 atoms held, in a cell of 0.93 nm² by 22.5 Å, with a dipole correction. Its k-mesh is 2×2 shifted for structures and 3×3 for energies, which are extrapolated from a Gaussian smearing of 0.2 eV. Each energy had a search for lower electronic states. rev-vdW-DF2's also tested for a magnet, and the other methods have spin only where it found one. Wavenumbers are with the slab held still, so by the reduced mass the stretch of a bond to one of its atoms is too low, by up to about half where that atom is much the lighter. Reactants and products are each at their lowest found, and apart, from runs that aren't among those timed here. Free molecules and solids were relaxed in rev-vdW-DF2 too, in cells and meshes of their own, and each method has one cutoff for them and the slab. Atoms count as bonded within 1.22 times the sum of their covalent radii plus 0.1 Å, and hollows of different stacking aren't told apart.", "search": "The learned potential PET-MAD began 18 scans and 40 guesses with the bonds half made, and refined the lowest, which it also tried at 24 other places. Another learned potential climbed from 32 copies of the lowest tops. DFT tried 3 of the lowest paths, and a lower one may exist. Moves between sites and conformers are taken to be faster than the step. One calculator jumped between all these structures, which is the likely cause of any warning on its trajectory's energy.", "known_errors": ["Against 15 barriers of small molecules on Ru, Rh, Ir and NiAl, derived from measurements (three are those of functionals that match molecular beams, one of them RPBE), the mean absolute error was 0.41 eV (46% of the mean size) in rev-vdW-DF2, 0.50 (55%) in r²SCAN+rVV10, 0.35 (39%) in optB88-vdW and 0.16 (18%) in RPBE. On average rev-vdW-DF2 put the 7 from the gas 0.56 eV (77%) too low, the 5 splittings on the surface 0.29 eV (31%) too low and the 3 recombinations 0.28 eV (22%) too high. In rev-vdW-DF2, 29 differences between them of over 0.2 eV (0.87 on average) were 58% off, and 86% had the right sign. So rev-vdW-DF2 missed our pass mark (0.2 eV and 25%, with differences under 50% off and 85% right in sign). RPBE met it. Trends between faces are barely tested. No measured case had a halogen, a precursor or a large ligand, or was on Mo or a silicide.", "A random 162 steps were searched again on PET-MAD alone, about three times as hard and from another seed. In rev-vdW-DF2 its top was over 0.1 eV lower (about 14% of a typical barrier) in 24, and that much higher in 11. Only 10 of the lower ones were converged saddles that lead to the products, and those were at most 0.5 eV lower.", "As a test of the program alone, VASP made r²SCAN+rVV10 single points on the same structures for 1099 steps of smaller fragments without spin. Its barriers differed from our DFT code's by a mean 0.004 eV (0.6% of their mean size), and by at most 0.03."], "outcome": "The top is a saddle that was converged on DFT's forces, with a negative curvature along its mode. DFT relaxations from its two sides gave the structures before and after it. Those could stop at 0.05 eV/Å, so either may be a shelf and no true minimum.", "top_above_the_reactants_eV": {"rev-vdW-DF2": 0.56, "r²SCAN+rVV10": 0.57, "optB88-vdW": 0.58, "RPBE": 0.61, "range": "0.05 eV, 9% of their mean size (0.02 eV without RPBE)"}, "top_above_the_free_molecule_eV": {"rev-vdW-DF2": -2.84, "r²SCAN+rVV10": -3.14, "optB88-vdW": -2.6, "RPBE": -2.01, "range": "1.13 eV, 43% of their mean size (0.54 eV without RPBE)", "signs": "agree"}, "reaction_energy_eV": {"rev-vdW-DF2": -0.27, "r²SCAN+rVV10": -0.35, "optB88-vdW": -0.2, "RPBE": -0.2, "range": "0.15 eV, 59% of their mean size (0.15 eV without RPBE)", "signs": "agree"}, "rates": {"about": "By transition-state theory, at kT/h over the highest in free energy of the top and the two sides, with no tunnelling, diffusion or count of equivalent paths. Where two fragments meet, a constant is per site, and is to be multiplied by both coverages. The adsorbate's atoms vibrate harmonically on a rigid slab, with imaginary modes and those under 50 cm⁻¹ raised to that, which understates the entropy of what is loosely bound.", "°C": [200, 300, 400], "forward": {"rev-vdW-DF2_zero_point_change_to_the_top_eV": -0.14, "rev-vdW-DF2_prefactor_over_the_top_at_300_°C_per_s": "1.0e+13", "log10_rate_constant_per_s": {"rev-vdW-DF2": [8.4, 9.3, 9.9], "r²SCAN+rVV10": [8.3, 9.2, 9.8], "optB88-vdW": [8.3, 9.2, 9.8], "RPBE": [7.9, 8.9, 9.6], "range": [0.5, 0.4, 0.3], "range_without_RPBE": [0.1, 0.1, 0.1]}}, "backward": {"rev-vdW-DF2_zero_point_change_to_the_top_eV": -0.02, "rev-vdW-DF2_prefactor_over_the_top_at_300_°C_per_s": "9.7e+12", "log10_rate_constant_per_s": {"rev-vdW-DF2": [4.2, 5.8, 6.9], "r²SCAN+rVV10": [3.2, 5.0, 6.2], "optB88-vdW": [4.8, 6.3, 7.3], "RPBE": [4.5, 6.0, 7.1], "range": [1.6, 1.3, 1.1], "range_without_RPBE": [1.6, 1.3, 1.1]}}, "from_the_gas": {"about": "Of an ideal gas that is trapped at every collision, and then either leaves or takes this step, on 15 sites a nm².", "collisions_per_site_and_s_at_10_Pa": [16000.0, 14000.0, 13000.0], "log10_chance_per_collision": {"rev-vdW-DF2": [0.0, 0.0, 0.0], "r²SCAN+rVV10": [0.0, 0.0, 0.0], "optB88-vdW": [0.0, 0.0, 0.0], "RPBE": [0.0, 0.0, 0.0], "range": [0.0, 0.0, 0.0], "range_without_RPBE": [0.0, 0.0, 0.0]}}}, "in_rev-vdW-DF2": {"apart": {"C2H2*": "C to 3 Ru (×2)", "CHC*": "C to 4 Ru; C to 2 Ru", "H*": "H to 3 Ru"}, "along_the_path": {"before": {"eV_against_the_top_on_the_structures_mesh": -0.5, "parting_C3–H4_Å": 1.1, "bonded": "C to 2 Ru (×2)"}, "top": {"eV_against_the_top_on_the_structures_mesh": 0.0, "parting_C3–H4_Å": 1.49, "bonded": "C to 2 Ru; C to 4 Ru; H to 1 Ru"}, "after": {"eV_against_the_top_on_the_structures_mesh": -0.79, "parting_C3–H4_Å": 2.92, "bonded": "C to 2 Ru; C to 4 Ru; H to 3 Ru"}}, "at_the_top": {"bonds_to_the_slab_Å": {"C1–Ru(s)": [2.08, 2.13], "C3–Ru(s)": [2.02, 2.1, 2.32, 2.44], "H4–Ru(s)": [1.7]}, "own_bonds_Å": {"C1–H2": 1.09, "C1–C3": 1.39}, "bader_charge_e": -0.66, "bader_charges_e": {"C1": -0.31, "H2": 0.1, "C3": -0.43, "H4": -0.02}, "work_function_eV": {"clean": 5.2, "with_it": 4.91}, "d_band_centre_of_the_bonded_atoms_when_clean_eV": -1.38, "largest_move_of_a_slab_atom_Å": 0.13, "wavenumbers_cm-1": "817i 241 305 346 430 483 578 616 896 1262 1723 3096", "structure_Å": "C1 0.00 0.00 1.52; H2 0.15 0.40 2.52; C3 0.07 -1.28 0.99; H4 1.21 -2.12 1.45; Ru(s) 1.18 0.36 -0.22; Ru(s) -1.48 0.40 0.12; Ru(s) 1.24 -2.40 -0.22; Ru(s) -1.44 -2.40 0.05"}}, "notes": ["No barrier was sought between the gas and its adsorbed state."], "run_times": ["a search for a fragment's poses with the learned potential PET-MAD (60 atoms): 196 s on 16 vCPUs (Intel Xeon).", "a search for a step's saddles with the learned potential PET-MAD (60 atoms): 716 s on 16 vCPUs (AMD EPYC).", "rev-vdW-DF2 search for a saddle and its ends in our DFT code, with the learned potential PET-MAD choosing the steps (60 atoms): 866 s on 16 vCPUs (Intel Xeon).", "rev-vdW-DF2 relaxation of a slab in our DFT code (56 atoms): 27 s on 16 vCPUs (AMD EPYC).", "rev-vdW-DF2 single point on a slab in our DFT code, with a search for lower electronic states, 3 runs (56 to 60 atoms): 19 to 225 s each on 16 vCPUs (AMD EPYC).", "r²SCAN+rVV10 single point on a slab in our DFT code, with a search for lower electronic states, 2 runs (56 to 60 atoms): 134 to 521 s each on 16 vCPUs (AMD EPYC, Intel Xeon).", "optB88-vdW single point on a slab in our DFT code, with a search for lower electronic states, 2 runs (56 to 60 atoms): 45 to 84 s each on 16 vCPUs (AMD EPYC, Intel Xeon).", "RPBE single point on a slab in our DFT code, with a search for lower electronic states, 2 runs (56 to 60 atoms): 26 to 65 s each on 16 vCPUs (AMD EPYC, Intel Xeon).", "searches for saddles and their ends with a learned potential, and not DFT (60 atoms): 12 s on one shared H100.", "rev-vdW-DF2 force constants of an adsorbate by finite differences in our DFT code (60 atoms): 223 s on 16 vCPUs (AMD EPYC)."]}